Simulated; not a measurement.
{"formula": "RbCaBr2Cl", "space_group": "P4/mbm", "property": "effective masses", "method": {"name": "r²SCAN+rVV10 without spin–orbit coupling or phonons, as the bare bands' conductivity masses, averaged over each edge's carriers at 300 K", "program": "The DFT code and BoltzTraP2 26.3.1", "known_error": "In our tests against HSE06 with spin–orbit coupling, r²SCAN's mean masses were 8% off for the electrons of 12 semiconductors and 13% off for the holes of nine, which were mostly too light."}, "notes": ["A carrier's mass is the harmonic mean over directions.", "The distance to the next band is the least at one k-point, among the states within 0.1 eV of the edge.", "Spin–orbit coupling splits a degenerate valence top, and can make the holes' density-of-states mass lighter.", "The remaining notes are on the crystal's structure and ground state.", "The gap of a halide in r²SCAN+rVV10 is typically 25 to 35% too narrow, by our tests."], "caution": "Some of these results are doubtful; see the notes after them.", "values": {"electron_mass_mₑ": 0.39, "electron_masses_by_direction_mₑ": {"in the ab plane": 0.39, "along c": 0.4}, "electron_density_of_states_mass_mₑ": 0.38, "effective_density_of_conduction_states_at_300_K_per_cm3": 6e+18, "conduction_bottom_at": "Γ", "distance_to_the_next_conduction_band_eV": 0.37, "hole_mass_mₑ": 2.6, "hole_masses_by_direction_mₑ": {"in the ab plane": 2.8, "along c": 2.3}, "hole_density_of_states_mass_mₑ": 5.0, "effective_density_of_valence_states_at_300_K_per_cm3": 2.8e+20, "valence_top_at": "Z", "distance_to_the_next_valence_band_eV": 0.0}, "structure": {"cell": {"a": 7.864, "c": 5.389}, "sites": [["Rb", "2c", 0, 0.5, 0.5], ["Ca", "2a", 0, 0, 0], ["Br", "4g", 0.1956, 0.6956, 0], ["Cl", "2b", 0, 0, 0.5]], "relaxed_in": "r²SCAN+rVV10", "starting_structure": "a calculated one, made by putting other elements into a structure from the Materials Project or the Crystallography Open Database and relaxing it with the learned potential PET-OMat"}, "ground_state": {"method": "r²SCAN+rVV10", "program": "dft", "energy_above_hull_meV_per_atom": 23, "magnetic_order": "none"}, "notes_on_the_results": {"notes": ["Two bands meet at the valence top, to within 5 meV.", "HSE06 puts the valence top at Γ, so the holes' masses may differ from these.", "With spin–orbit coupling the valence top is at Γ, so the holes' masses may differ from these."]}, "run_times": {"this_property": ["r²SCAN+rVV10 single point with band energies, 2 runs (10 atoms, 24 k-points): 16 s (bands at 31 k-points) and 20 s (bands at 27 k-points) on 4 vCPUs (Intel Xeon).", "r²SCAN+rVV10 single point with band energies, 4 runs (10 atoms, 24 k-points): from 5 s (bands at 149 k-points) to 12 s (bands at 320 k-points) on 16 vCPUs, summing to 34 s.", "BoltzTraP2, band interpolation and Boltzmann transport (10 atoms, 9 bands, 414 irreducible k-points): 9 s on 4 vCPUs (Intel Xeon).", "Together these used 12 vCPU-minutes."]}}